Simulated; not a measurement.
{"formula": "SrCaAgBi", "space_group": "F-43m", "property": "electronic permittivity and Born charges", "method": {"name": "HSE06 perturbation theory, with the ions held, on the structure from r²SCAN+rVV10", "program": "dft", "known_error": "In our tests of HSE06 on 19 crystals without moments, the electronic permittivity was typically 2% from the measured one, and at worst 35% too low."}, "notes": ["The structure's stability wasn't tested in HSE06.", "The remaining notes are on the crystal's structure and ground state.", "The ground state's two gaps alone don't show whether spin–orbit coupling has inverted the bands."], "caution": "Some of these results are doubtful; see the notes after them.", "values": {"electronic_permittivity": null, "refractive_index": null, "principal_refractive_indices": null, "birefringence": null, "reflectance_below_the_gap": null, "electronic_polarisability_Å3_per_formula_unit": null, "electronic_permittivity_tensor": null, "born_charges_e": null}, "structure": {"cell": {"a": 7.789}, "sites": [["Sr", "4a", 0, 0, 0], ["Ca", "4b", 0.5, 0.5, 0.5], ["Ag", "4c", 0.25, 0.25, 0.25], ["Bi", "4d", 0.75, 0.75, 0.75]], "relaxed_in": "r²SCAN+rVV10", "starting_structure": "a calculated one from the Alexandria database"}, "ground_state": {"method": "r²SCAN+rVV10", "program": "dft", "energy_above_hull_meV_per_atom": 102, "magnetic_order": "none"}, "notes_on_the_results": {"notes": ["The field's first k-mesh was too coarse, so HSE06's response is from a finer one.", "The numbers that follow are only as calculated, and are too unsure to count as results. The response to a field didn't converge with the k-points of our usual mesh, nor with those of a finer one. The DFT code puts the error of ε∞ at 83.", "Electronic permittivity ε∞, with the ions held: 74.35. Well below the gap and above the vibrations, the mean gives a refractive index of 8.623.", "Born charges in e, as means over directions: Sr +3.45, Ca +2.74, Ag −0.14, Bi −6.05.", "Where the gap without exact exchange is narrow or closed, as it is here, HSE06's electronic permittivity can be far off.", "Spin–orbit coupling may invert the bands, and these values, which leave it out, could then be far off.", "The remaining notes are on the crystal's structure and ground state.", "In r²SCAN+rVV10, a gap as narrow as this crystal's is often half the real one, or less."]}, "run_times": {"this_property": ["HSE06 single point (4 atoms, 4×4×4 k-mesh): 5 s on 16 vCPUs (Intel Xeon).", "HSE06 DFPT permittivity and Born charges with their ground state (4 atoms, 4×4×4 k-mesh, 14×14×14 k-mesh for the field's response in a reduced basis, 3×3×3 k-mesh for the exact exchange in that response): 6.3 min on 16 vCPUs (Intel Xeon).", "HSE06 DFPT permittivity and Born charges with their ground state (4 atoms, 7×7×7 k-mesh, 14×14×14 k-mesh for the field's response in a reduced basis, 3×3×3 k-mesh for the exact exchange in that response): 3.5 min on 32 vCPUs (Intel Xeon).", "Together these used 3.6 vCPU-hours."]}}